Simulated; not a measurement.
{"formula": "Sr2Cu4AlGe3", "space_group": "P-4m2", "property": "optical response and colour of a metal", "method": {"name": "r²SCAN", "program": "dft", "known_error": "In our tests on 21 metals, its reflectance near 633 nm missed the measured one by 4 percentage points in the median, but by 19 to 28 in copper, TiN and AuAl₂, and in an earlier test by 38 in VN."}, "notes": ["The spectrum is that of independent particles, without local fields or spin–orbit coupling. The free electrons' damping isn't calculated, but taken as 0.1 eV. The transitions between bands are smeared by 0.1 eV, and their lifetimes, which would smooth peaks and dips, are left out.", "A reflectance is a flat surface's at normal incidence, and the colour is that of its mirror reflection in daylight. They and ε are means over polarisations. The film is free-standing and has that mean ε, and the sunlight is AM1.5G. The sphere is far smaller than the wavelength, and a value for a range is a mean over photon energy. The dip is the lowest clear local minimum from 390 to 750 nm, and its place is only rough.", "r²SCAN puts the filled d bands of Cu too high, so any transitions from them begin too low, in a true metal by some tenths of an eV.", "The lowest plasmon is taken as the first energy at which ε₁ rises through zero with an ε₂ under 2, or under 5 if that zero is sharp. The strongest peak of energy loss can lie far higher. Over 8 eV ε₁ often grazes zero, so the plasmon can be many eV wide, and another zero could have counted. Its energy hasn't been tested against measurement."], "values": {"unscreened_plasma_energy_of_free_electrons_eV": 5.35, "least_unscreened_plasma_energy_over_polarisations_eV": 4.76, "polarisation_of_plasmon_and_onset": "across c", "lowest_plasmon_eV": 13.77, "interband_onset_eV": null, "reflectance_percent": {"450 nm": 33, "550 nm": 57, "633 nm": 58, "650 nm": 62}, "permittivity_at_633_nm": {"ε1": -5.6, "ε2": 10}, "dip_in_reflectance": {"wavelength_nm": 440, "reflectance_percent": 32}, "interband_ε2": {"0.5 eV": 53, "0.75 eV": 34, "1 eV": 18, "1.25 eV": 17, "1.5 eV": 15, "2 eV": 10, "3 eV": 8.7, "5 eV": 7.3}, "plasmonic_quality_−ε1/ε2_at_633_nm": 0.54, "colour_CIELAB": {"L*": 79, "a*": -5, "b*": 21, "C*": 22}, "sunlight_absorbed_by_an_opaque_piece_percent": 38, "daylight_through_a_10_nm_film_percent": 39, "width_of_hyperbolic_range_eV": 0.0, "absorption_of_a_small_sphere_in_water_um2_per_um3": {"400 to 700 nm": 27, "700 to 1350 nm": 6.2}, "mean_interband_ε2_from_800_to_2500_nm": 26}, "structure": {"cell": {"a": 4.21, "c": 10.361}, "sites": [["Sr", "2g", 0, 0.5, 0.2425], ["Cu", "1a", 0, 0, 0], ["Cu", "1b", 0.5, 0.5, 0], ["Cu", "2g", 0, 0.5, 0.6327], ["Al", "1c", 0.5, 0.5, 0.5], ["Ge", "1d", 0, 0, 0.5], ["Ge", "2g", 0, 0.5, 0.8748]], "relaxed_in": "r²SCAN", "starting_structure": "a calculated one from the Alexandria database"}, "ground_state": {"method": "r²SCAN", "program": "dft", "energy_above_hull_meV_per_atom": 88, "magnetic_order": "none"}, "notes_on_the_results": {"notes": ["The free electrons' plasma energy is 5.35 eV (5.6 across c and 4.8 along c). The plasmon is given for light polarised across c, where the crystal conducts best. That polarisation's ε₁ first rises through zero at 2.79 eV, but with an ε₂ of 7.1 that is too damped to count as a plasmon. The lowest zero that is sharp, or has little loss, is the plasmon at 13.77 eV. By axis, the lowest plasmons are: none under 8 eV (a zero at 2.79 eV is too damped) across c and 2.59 eV along c.", "Up to 8 eV, the mean ε₂ of the transitions between bands has a local peak of 10 at 3.7 eV. For light polarised across c, the ε₂ of the transitions between bands is already over 1 at 0.3 eV, the lowest energy that is looked at, so no onset is given. A clear window, in which it stays under 1 just above the plasmon, is looked for only where the plasmon lies under 5 eV.", "At 633 nm, depending on the polarisation, it reflects 55% across c and 65% along c, a contrast of 9 points by the unrounded values.", "Between 0.5 and 5 eV, a small sphere of it in water absorbs with its most prominent peak at 2.49 eV, where its cross-section for each volume is 38 μm² per μm³ and ε is −1.6 + 4.1i for the polarisation that absorbs most. By 5 eV that cross-section has risen further, to 74. The sphere's plasmon needs ε₁ near −3.5 and a small ε₂.", "From 3.66 eV to 4.64 eV, ε₁ is negative for one polarisation and positive for another, and that is the widest of several such stretches. But to count as hyperbolic it has to be larger in size than ε₂ in both, and no such range is 0.05 eV wide. Within that stretch it comes nearest at 4.12 eV, where ε is −2.1 + 9.0i across c and 1.7 + 9.1i along c."]}, "run_times": {"this_property": ["r²SCAN single point with independent-particle optics (10 atoms, 300 k-points, 75-point k-mesh for the optics, 137 bands, k·p interpolation between the k-points): 77 s on 4 vCPUs (AMD EPYC)."]}}